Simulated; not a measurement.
{"property": "binding energies and charge levels of a defect pair", "host": "zinc-blende GaP", "formula": "GaP", "space_group": "F-43m", "defect": "a vacancy of P next to an interstitial H", "symbol": "v_P–H_i", "method": "The defects' values and the gaps are calculated by DFT, and not measured. The main ones are the hybrid HSE06's, with r²SCAN's beside them where those were obtained. The program is the DFT code, a plane-wave PAW code, at 420 eV, with one mean-value k-point in each supercell. In every functional the cell is held at r²SCAN's lattice, and the host's sites and the distances between them are r²SCAN's. At each charge r²SCAN relaxed many starts in the small cell (sites, bonds made or broken, spins and random moves), and the best of those in the main cell. HSE06 then relaxed the best few at the charges that might be stable, with further starts where a carrier might settle on one atom. In the main cell the lowest states' energies add r²SCAN's change from that k-point to a 2×2×2 mesh. Charged cells have Kumagai and Oba's correction (Phys. Rev. B 89, 195205), by our own code, with the static permittivity. Band edges are the perfect crystal's in the same functional, a hybrid's from a coarse mesh plus r²SCAN's change to a fine one, and they aren't shifted to the measured gap. As a check of the size, r²SCAN's lowest structures were relaxed again in the large cell. There is no spin–orbit coupling, dispersion term or vibrational energy. Each run's spin is collinear and fixed. Open shells with no net spin were tried only on dangling bonds in a covalent crystal, or where some moments had turned over by themselves. Holes on separate anions were mostly tried only with parallel spins, so their net spin is undecided.", "known_error": "Against 60 measured levels of pairs, most of them in Si and none a deep one in an oxide, this method's HSE06 missed by 0.09 eV on average and by at most 0.42, so close levels or spins may be in the wrong order, and 14 of the 60 came out metastable or at or beyond a band's edge. Against 18 measured binding energies HSE06 missed by 0.21 eV on average and by at most 0.74, nearly always binding too strongly. Other functionals' values weren't checked against measurements. Levels in wide-gap oxides and nitrides are probably less sure, since they move with the share of exact exchange. The large cell moved about 95% of r²SCAN's levels and bindings by 0.09 eV or less, though it tends to move a layered host's further. Searching 61 defects again, with three times the random moves, found a lower state in HSE06 for 5 of them, by 0.2 to 0.5 eV, and at 7 of 183 stable charges.", "definitions": "The two parts are nearest neighbours of their kinds of site, and an interstitial lies beside its partner or on an atom beside it. A binding energy is the separate parts' energy less the pair's, so it's positive where they attract. At a fixed charge the parts share it in the cheapest way that their counted states allow, which may leave a hole (h⁺) or an electron (e⁻) to the crystal. At a given Fermi level each has its own stable charge, and electrons come and go at that level. A neutral defect is the lowest of its neutral state and its charged ones with their carriers given to the crystal, at the band's edge or self-trapped. Each charge has the lowest sites, shape and spin that were found for it, so a level may join states on unlike sites. Levels are thermodynamic. Stable charges, structures and unlabelled values are HSE06's. A level at or just beyond an edge is of a localised state, and may lie inside the real gap, above all where HSE06's is too narrow. Another functional's values are for the same charges, from its own valence band, and may lie outside its own gap. They're left out where no such state was obtained in it, or its lowest isn't counted. A state isn't counted if a carrier has over 30% of its weight spread on the far half of the atoms, so shallow, hydrogen-like levels are missing, and such a donor or acceptor shows as charged across the gap. Nor is one in which the host breaks down at an extreme charge, by joining its anions with more holes than the parts bring or by further atoms leaving their sites, though most that have a milder charge's shape do count, as do most pairs with v_O at +2. Such states weren't searched in full. A state's energy is its cell's less the perfect cell's, with its electrons exchanged at the valence band's top and no reservoir for its atoms. Its nearest atoms are in Å from its middle. An atom's moment is the spin in its share of the cell, which can be a neighbour's dangling bond's. A small v is a vacancy.", "notes_with_values_in_HSE06_unless_they_name_another_method": ["Some of these results are doubtful; see the notes after them."], "band_gap_eV": {"HSE06": 2.24, "r2SCAN": 1.84}, "binding_energies": {"at_fixed_charge": [{"reaction": "v_P(+1) + H_i(+1) → v_P–H_i(+2)", "binding_eV": {"HSE06": 1.37, "r2SCAN": 1.35, "r2SCAN_in_the_large_cell": 1.34}}, {"reaction": "v_P(-1) + H_i(+1) → v_P–H_i(0)", "binding_eV": {"HSE06": 2.0, "r2SCAN": 2.01, "r2SCAN_in_the_large_cell": 2.0}}, {"reaction": "v_P(0) + H_i(-1) → v_P–H_i(-1)", "binding_eV": {"HSE06": 1.97, "r2SCAN": 1.99, "r2SCAN_in_the_large_cell": 2.0}}, {"reaction": "v_P(-1) + H_i(-1) → v_P–H_i(-2)", "binding_eV": {"HSE06": 1.29, "r2SCAN": 1.37, "r2SCAN_in_the_large_cell": 1.36}}], "by_fermi_level_in_HSE06": [{"fermi_level": "the valence band's top", "reaction": "v_P(+3) + H_i(+1) + 2 e⁻ → v_P–H_i(+2)", "binding_eV": {"HSE06": 1.02}}, {"fermi_level": "mid-gap", "reaction": "v_P(+1) + H_i(+1) + 2 e⁻ → v_P–H_i(0)", "binding_eV": {"HSE06": 1.93}}, {"fermi_level": "the conduction band's bottom", "reaction": "v_P(-3) + H_i(-1) → v_P–H_i(-2) + 2 e⁻", "binding_eV": {"HSE06": 0.97}}], "between_neutral_defects_in_HSE06": {"binding_eV": {"HSE06": 2.63}, "with_their_carriers_in_the_crystal": []}}, "stable_charges_in_HSE06": [2, 0, -1, -2], "charge_transition_levels": [{"transition": "(+2/0)", "above_valence_band_eV": {"HSE06": 0.83, "r2SCAN": 0.55, "r2SCAN_in_the_large_cell": 0.54}, "below_conduction_band_in_HSE06_eV": 1.4}, {"transition": "(0/-1)", "above_valence_band_eV": {"HSE06": 1.61, "r2SCAN": 1.29, "r2SCAN_in_the_large_cell": 1.29}, "below_conduction_band_in_HSE06_eV": 0.63}, {"transition": "(-1/-2)", "above_valence_band_eV": {"HSE06": 1.68, "r2SCAN": 1.4, "r2SCAN_in_the_large_cell": 1.39}, "below_conduction_band_in_HSE06_eV": 0.56}], "levels_of_metastable_charges_between": [{"transition": "(+2/+1)", "above_valence_band_eV": {"HSE06": 1.06, "r2SCAN": 0.73}, "below_conduction_band_in_HSE06_eV": 1.18}, {"transition": "(+1/0)", "above_valence_band_eV": {"HSE06": 0.61, "r2SCAN": 0.37}, "below_conduction_band_in_HSE06_eV": 1.63}], "parts_alone": {"v_P": {"stable_charges_in_HSE06": [3, 1, -1, -3], "charge_transition_levels": [{"transition": "(+3/+1)", "above_valence_band_eV": {"HSE06": 0.17, "r2SCAN": -0.11, "r2SCAN_in_the_large_cell": -0.11}, "below_conduction_band_in_HSE06_eV": 2.07}, {"transition": "(+1/-1)", "above_valence_band_eV": {"HSE06": 1.15, "r2SCAN": 0.87, "r2SCAN_in_the_large_cell": 0.87}, "below_conduction_band_in_HSE06_eV": 1.09}, {"transition": "(-1/-3)", "above_valence_band_eV": {"HSE06": 2.08, "r2SCAN": 1.74, "r2SCAN_in_the_large_cell": 1.75}, "below_conduction_band_in_HSE06_eV": 0.16}], "levels_of_metastable_charges_between": [{"transition": "(+3/+2)", "above_valence_band_eV": {"HSE06": 0.25, "r2SCAN": -0.07, "r2SCAN_in_the_large_cell": -0.06}, "below_conduction_band_in_HSE06_eV": 1.98}, {"transition": "(+2/+1)", "above_valence_band_eV": {"HSE06": 0.09, "r2SCAN": -0.16, "r2SCAN_in_the_large_cell": -0.16}, "below_conduction_band_in_HSE06_eV": 2.15}, {"transition": "(+1/0)", "above_valence_band_eV": {"HSE06": 1.31, "r2SCAN": 0.98, "r2SCAN_in_the_large_cell": 0.97}, "below_conduction_band_in_HSE06_eV": 0.93}, {"transition": "(0/-1)", "above_valence_band_eV": {"HSE06": 1.0, "r2SCAN": 0.77, "r2SCAN_in_the_large_cell": 0.76}, "below_conduction_band_in_HSE06_eV": 1.24}, {"transition": "(-1/-2)", "above_valence_band_eV": {"HSE06": 2.12, "r2SCAN": 1.75, "r2SCAN_in_the_large_cell": 1.76}, "below_conduction_band_in_HSE06_eV": 0.12}, {"transition": "(-2/-3)", "above_valence_band_eV": {"HSE06": 2.04, "r2SCAN": 1.73, "r2SCAN_in_the_large_cell": 1.73}, "below_conduction_band_in_HSE06_eV": 0.2}]}, "H_i": {"stable_charges_in_HSE06": [1, -1], "charge_transition_levels": [{"transition": "(+1/-1)", "above_valence_band_eV": {"HSE06": 1.29, "r2SCAN": 1.02, "r2SCAN_in_the_large_cell": 1.03}, "below_conduction_band_in_HSE06_eV": 0.95}], "levels_of_metastable_charges_between": [{"transition": "(+1/0)", "above_valence_band_eV": {"HSE06": 1.62, "r2SCAN": 1.31, "r2SCAN_in_the_large_cell": 1.31}, "below_conduction_band_in_HSE06_eV": 0.61}, {"transition": "(0/-1)", "above_valence_band_eV": {"HSE06": 0.96, "r2SCAN": 0.74, "r2SCAN_in_the_large_cell": 0.74}, "below_conduction_band_in_HSE06_eV": 1.28}]}}, "states": [{"method": "HSE06, with r²SCAN's change to the finer mesh in its energy", "charge": 2, "stable_for_fermi_levels_eV": [0.0, 0.83], "net_spin_μB": 0, "structure": "One H lies between the sites, with 1 Ga at 1.64 Å. A 4-fold site of P is empty, 0.63 Å from the H.", "energy_eV": {"HSE06": 742.093}, "of_which_Kumagai_Oba_correction_eV": 0.317, "nearest_atoms": ["H 0.18 0.18 -0.19", "Ga 1.13 1.13 -1.12", "Ga -1.78 -1.79 -1.45", "Ga -1.78 1.45 1.79", "Ga 1.46 -1.80 1.80"], "next_state_found": {"method": "HSE06, with r²SCAN's change to the finer mesh in its energy", "higher_by_eV": {"HSE06": 0.12}, "net_spin_μB": 0, "structure": "One H lies between the sites, with 2 Ga at 1.92 to 1.94 Å. A 4-fold site of P is empty, 0.83 Å from the H."}}, {"method": "HSE06, with r²SCAN's change to the finer mesh in its energy", "charge": 1, "stable_for_fermi_levels_eV": null, "net_spin_μB": 1, "structure": "One H lies between the sites, with 1 Ga at 1.59 Å. A 4-fold site of P is empty, 0.78 Å from the H. Its largest moments, in μB, are 0.33 on Ga and 0.12 on H.", "energy_eV": {"HSE06": 743.153}, "of_which_Kumagai_Oba_correction_eV": 0.054}, {"method": "HSE06, with r²SCAN's change to the finer mesh in its energy", "charge": 0, "stable_for_fermi_levels_eV": [0.83, 1.61], "net_spin_μB": 0, "structure": "One H lies between the sites, with 2 Ga at 1.78 to 1.91 Å. A 4-fold site of P is empty, 1.23 Å from the H. Of the host's other atoms, these have drawn together: Ga–Ga from 3.85 to 2.82 Å.", "energy_eV": {"HSE06": 743.762}, "of_which_Kumagai_Oba_correction_eV": 0, "nearest_atoms": ["H 0.02 -0.61 0.02", "Ga 1.25 -0.95 1.25", "Ga -1.31 -0.94 -1.31", "Ga 0.97 2.06 -1.02", "Ga -1.02 2.06 0.97", "P 2.74 -2.18 -0.04", "P -0.04 -2.18 2.74", "P 0.03 -2.17 -2.75", "P -2.75 -2.17 0.03"], "next_state_found": {"method": "HSE06, with r²SCAN's change to the finer mesh in its energy", "higher_by_eV": {"HSE06": 0.03}, "net_spin_μB": 0, "structure": "One H lies between the sites, with 1 Ga at 1.58 Å. A 4-fold site of P is empty, 1.05 Å from the H. Of the host's other atoms, these have drawn together: Ga–Ga from 3.85 to 2.80 Å."}}, {"method": "HSE06, with r²SCAN's change to the finer mesh in its energy", "charge": -1, "stable_for_fermi_levels_eV": [1.61, 1.68], "net_spin_μB": 1, "structure": "One H lies between the sites, with 1 Ga at 1.59 Å. A 4-fold site of P is empty, 1.02 Å from the H. Of the host's other atoms, these have drawn together: Ga–Ga from 3.85 to 2.73 Å. Its largest moments, in μB, are 0.35 on Ga.", "energy_eV": {"HSE06": 745.374}, "of_which_Kumagai_Oba_correction_eV": 0.149, "nearest_atoms": ["H 0.16 -0.46 0.16", "Ga 1.20 -1.04 1.20", "Ga 0.77 1.86 -1.16", "Ga -1.16 1.86 0.78", "Ga -1.44 -0.81 -1.44", "P -0.14 -2.35 2.62", "P 2.62 -2.35 -0.14"], "next_state_found": {"method": "HSE06, with r²SCAN's change to the finer mesh in its energy", "higher_by_eV": {"HSE06": 0.03}, "net_spin_μB": 1, "structure": "One H lies between the sites, with 2 Ga at 1.77 to 1.83 Å. A 4-fold site of P is empty, 1.10 Å from the H. Of the host's other atoms, these have drawn together: Ga–Ga from 3.85 to 2.76 Å. Its largest moments, in μB, are 0.20 on Ga, 0.17 on Ga and 0.11 on H."}}, {"method": "HSE06, with r²SCAN's change to the finer mesh in its energy", "charge": -2, "stable_for_fermi_levels_eV": [1.68, 2.24], "net_spin_μB": 0, "structure": "One Ga lies between the sites, with 1 H at 2.33 Å, 3 P at 2.44 to 2.78 Å and 2 Ga at 2.61 Å. One H lies between the sites, with 1 Ga at 1.56 Å. A 4-fold site of P is empty, 1.47 Å from the Ga and 0.99 Å from the H. A 4-fold site of Ga is empty, 1.06 Å from the Ga and 3.01 Å from the H. The two empty sites are 2.36 Å apart. Those two atoms are 2.33 Å apart.", "energy_eV": {"HSE06": 747.05}, "of_which_Kumagai_Oba_correction_eV": 0.503, "nearest_atoms": ["Ga -0.10 -0.57 0.57", "H -0.18 1.07 -1.08", "Ga 0.87 1.89 -1.89", "Ga -1.59 -1.05 -1.52", "Ga -1.59 1.52 1.05", "P 1.99 -2.14 -0.39", "P 1.99 0.39 2.14", "P -0.63 -2.25 2.25", "P -0.51 3.23 -3.23", "P 2.20 0.45 -3.19", "P 2.20 3.19 -0.44"]}, {"method": "HSE06, with r²SCAN's change to the finer mesh in its energy", "charge": -3, "stable_for_fermi_levels_eV": null, "net_spin_μB": 1, "structure": "One H lies between the sites, with 1 Ga at 1.56 Å. A 4-fold site of P is empty, 0.95 Å from the H. Of the host's other atoms, these have drawn together: Ga–Ga from 3.85 to 2.62 Å and Ga–Ga from 3.85 to 2.62 Å. Its largest moments, in μB, are 0.16 on Ga.", "energy_eV": {"HSE06": 749.67}, "of_which_Kumagai_Oba_correction_eV": 1.038}], "search": {"charges_tried": [-4, -3, -2, -1, 0, 1, 2, 3, 4, 5, 6], "r2SCAN_relaxations_in_the_small_cell": 586, "r2SCAN_relaxations_in_the_main_cell": 98, "HSE06_relaxations": 21}, "host_crystal": {"lattice": "relaxed in r²SCAN", "primitive_cell_Å": ["2.7255 -2.7255 0.0000", "-2.7255 0.0000 -2.7255", "2.7255 2.7255 0.0000"], "atoms_Å": ["Ga 0.0000 0.0000 0.0000", "P 1.3628 -1.3628 -1.3627"], "static_permittivity_in_r2SCAN_xx_yy_zz": [11.4, 11.4, 11.4], "supercells": {"small": {"atoms": 64, "nearest_image_Å": 10.9}, "main": {"atoms": 216, "nearest_image_Å": 16.4, "matrix": [[-3, -6, -3], [-3, 0, 3], [-3, 0, -3]], "k_point": [0.23, -0.23, -0.25]}, "large": {"atoms": 512, "nearest_image_Å": 21.8}}}, "notes_on_the_results": {"notes_with_values_in_HSE06_unless_they_name_another_method": ["v_P–H_i(-2) is metastable: in r²SCAN the same atoms are 0.21 eV lower as another defect, which isn't counted and wasn't itself searched. There: One Ga lies on a 4-fold site of P, with 3 Ga at 2.36 to 2.38 Å and 1 H at 2.98 Å. One H lies between the sites, with 1 P at 1.42 Å. A 4-fold site of Ga is empty, 2.39 Å from the Ga and 1.11 Å from the H. Those two atoms are 2.98 Å apart.", "In r²SCAN, at some Fermi levels, the atoms of v_P–H_i are lower as another defect of charge -2, which isn't counted. There: One Ga lies on a 4-fold site of P, with 3 Ga at 2.36 to 2.38 Å and 1 H at 2.98 Å. One H lies between the sites, with 1 P at 1.42 Å. A 4-fold site of Ga is empty, 2.39 Å from the Ga and 1.11 Å from the H. Those two atoms are 2.98 Å apart.", "v_P(-3) is metastable: in r²SCAN the same atoms are 0.50 eV lower as another defect, which isn't counted and wasn't itself searched. There: One Ga lies on a 4-fold site of P, with 3 Ga at 2.39 Å. A 4-fold site of Ga is empty, 2.23 Å from the Ga.", "In r²SCAN, at some Fermi levels, the atoms of v_P are lower as another defect of charge -3, which isn't counted. There: One Ga lies on a 4-fold site of P, with 3 Ga at 2.39 Å. A 4-fold site of Ga is empty, 2.23 Å from the Ga.", "The search of v_P(-3) was cut short, or few of its relaxations ended as this defect, so a lower state may be missing."]}, "run_times": ["search of many r²SCAN relaxations, four at a time, in the small cell, 16 runs (63 to 65 atoms): 449 to 2,386 s each on 16 vCPUs (AMD EPYC).", "r²SCAN relaxation, in the main cell, 99 runs: 4 to 15 s each on one H100.", "HSE06 band edges, in the primitive cell (2 atoms): 6 s on 32 vCPUs (AMD EPYC).", "r²SCAN band edges, in the primitive cell, 2 runs (2 atoms): 5 to 24 s each on 32 vCPUs (AMD EPYC).", "HSE06 relaxation, in the main cell, 22 runs: 10 to 44 s each on one H100.", "r²SCAN single point, in the main cell on 2×2×2 k-points, 33 runs: 7 to 14 s each on one H100.", "r²SCAN single point, in the main cell, 13 runs: 4 to 6 s each on one H100.", "r²SCAN relaxation, in the large cell, 5 runs: 11 to 31 s each on one H100."]}